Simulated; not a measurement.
{"formula": "BaZnSiO4", "space_group": "P6_3", "property": "Seebeck coefficient against doping and temperature", "of": {"carriers": "electrons"}, "method": {"name": "Boltzmann equation at a constant relaxation time, on r²SCAN's bands with spin–orbit coupling", "program": "The DFT code and BoltzTraP2 26.3.1", "known_error": "In our only tests with gaps over 1 eV in r²SCAN, on three oxides and TiCoSb, whose gaps reach 2.2 eV, it fell short of all 14 measured coefficients, typically by a third. Our checks add no k-points between the lines that a note describes, so a value can occasionally be off by several times what they show, above all where many bands cross near an edge, as in a supercell."}, "notes": ["Each mass is that of one parabolic band with as many electrons and the same conductivity or Seebeck coefficient.", "The values without an axis are for grains of all orientations side by side.", "While one sign of carrier conducts, the coefficient depends on how the relaxation time changes with energy, and not on its length. The second set of values has scattering in proportion to the density of states, which in doped crystals missed measurements by more, nearly always falling short, and sometimes had the wrong sign.", "The highest power factor is sought among the dopings of 10¹⁷ to 10²¹ per cm³ that give the coefficient the carriers' own sign, and leave the Fermi level within 0.5 eV of the gap.", "Doping only moves the Fermi level in the static crystal's bands, which is crude at 10²¹ per cm³. Phonon drag and polarons are left out, and whether the crystal can be so doped or so heated isn't calculated.", "The remaining notes are on the crystal's structure and ground state.", "The gap in r²SCAN is typically 20 to 30% too narrow, by our tests."], "caution": "Some of these results are doubtful; see the notes after them.", "structure": {"cell": {"a": 9.097, "c": 8.727}, "sites": [["Ba", "2a", 0, 0, 0], ["Ba", "2b", "1/3", "2/3", 0.0291], ["Ba", "2b", "1/3", "2/3", 0.5301], ["Zn", "6c", 0.0107, 0.3299, 0.2171], ["Si", "6c", 0.0119, 0.3399, 0.8185], ["O", "6c", 0.0657, 0.3486, 0.9979], ["O", "6c", 0.0882, 0.2344, 0.7297], ["O", "6c", 0.0957, 0.5349, 0.757], ["O", "6c", 0.1945, 0.7616, 0.3009]], "relaxed_in": "r²SCAN", "starting_structure": "a calculated one from the Materials Project"}, "values": {"net_doping_per_cm3": [1e+18, 1e+19, 1e+20, 1e+21], "seebeck_coefficient_microvolt_per_K": {"300 K": [-388, -201, -70, null], "600 K": [-488, -294, -126, null], "900 K": [-545, -348, -165, null]}, "seebeck_coefficient_with_scattering_by_density_of_states_microvolt_per_K": {"300 K": [-332, -151, -49, null], "600 K": [-434, -243, -94, null], "900 K": [-494, -299, -129, null]}, "seebeck_coefficient_by_axis_microvolt_per_K": {"a": {"300 K": [-385, -199, -72, null], "600 K": [-489, -296, -129, null], "900 K": [-548, -352, -169, null]}, "c": {"300 K": [-394, -206, -66, null], "600 K": [-487, -292, -118, null], "900 K": [-538, -341, -156, null]}}, "conductivity_over_relaxation_time_1e18_per_ohm_m_s": {"300 K": [0.06, 0.59, 5.5, null], "600 K": [0.057, 0.57, 5.6, null], "900 K": [0.056, 0.56, 5.6, null]}, "conductivity_over_relaxation_time_by_axis_1e18_per_ohm_m_s": {"a": {"300 K": [0.062, 0.6, 5.6, null], "600 K": [0.058, 0.58, 5.8, null], "900 K": [0.058, 0.58, 5.9, null]}, "c": {"300 K": [0.056, 0.56, 5.3, null], "600 K": [0.054, 0.54, 5.2, null], "900 K": [0.052, 0.52, 5.0, null]}}, "fermi_level_above_the_conduction_band_bottom_eV": {"300 K": [-0.05, 0.02, 0.16, null], "600 K": [-0.16, -0.03, 0.15, null], "900 K": [-0.29, -0.11, 0.12, null]}, "conductivity_mass_in_electron_masses": {"300 K": [0.47, 0.48, 0.51, null], "600 K": [0.49, 0.5, 0.51, null], "900 K": [0.5, 0.5, 0.5, null]}, "seebeck_mass_in_electron_masses": {"300 K": [0.44, 0.45, 0.52, null], "600 K": [0.48, 0.49, 0.51, null], "900 K": [0.5, 0.5, 0.51, null]}, "highest_power_factor_over_relaxation_time_1e10_W_per_m_K2_s": {"300 K": 2.8, "600 K": 8.8, "900 K": 16}, "doping_at_that_power_factor_per_cm3": {"300 K": 5e+19, "600 K": 1e+20, "900 K": 2e+20}, "seebeck_coefficient_at_that_power_factor_microvolt_per_K": {"300 K": -104, "600 K": -121, "900 K": -136}, "gap_of_these_bands_eV": 4.28}, "ground_state": {"method": "r²SCAN", "program": "dft", "energy_above_hull_meV_per_atom": 10, "magnetic_order": "none"}, "notes_on_the_results": {"notes": ["The bands have a gap of 4.28 eV, against a gap of 4.29 eV without spin–orbit coupling.", "Within 0.3 eV of their bottom, the conduction bands have minima at Γ (one valley).", "The sums count the calculated bands' states within 1.2 eV of the band edges, with BoltzTraP2's limit on the Fermi function's argument (fd._FD_XMAX) set to 60. For the second set, our script finds the mean squared velocity at each energy in bins of 0.005 meV, on up to eight randomly shifted k-meshes.", "BoltzTraP2 interpolated the bands from 55 k-points that symmetry leaves distinct, and misses further points near the edges by about 2 meV. The crystal's lattice planes lie up to 8.7 Å apart, so each k-point near a band edge was put on a line of 20 across the zone, at right angles to those planes. As a check, the sums were repeated with lines of half as many, and with a Fourier series that is smoother from one line to the next, each time with other random shifts. That changes the given tables of Seebeck coefficients and conductivities by 4% or less, with a coefficient's size taken as at least 86 μV/K and at most 500.", "A null Seebeck coefficient at one doping is where the Fermi level would lie over 0.5 eV beyond the gap, which wasn't calculated."]}, "run_times": {"this_property": ["r²SCAN+SOC single point with band energies, 2 runs (42 atoms, 3×3×3 k-mesh): 75 s (bands at 12 k-points) and 99 s (bands at 30 k-points) on 16 vCPUs (AMD EPYC).", "r²SCAN+SOC single point with band energies (42 atoms, 3×3×3 k-mesh, bands at 43 k-points): 7.3 min on 16 vCPUs (Intel Xeon).", "BoltzTraP2, band interpolation and Boltzmann transport, 3 runs (42 atoms, 58 bands): from 46 s (30 irreducible k-points) to 59 s (55 irreducible k-points) on 4 vCPUs (AMD EPYC), summing to 2.7 min.", "BoltzTraP2, band interpolation and search for valleys (42 atoms, 58 bands, 18 irreducible k-points): 3 s on 4 vCPUs (AMD EPYC).", "Together these used 2.9 vCPU-hours."]}}